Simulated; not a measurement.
{"formula": "BaGa4O7", "space_group": "Pmn2_1", "property": "point defect", "of": {"defect": "N on O's site", "site": ["O", "4b", 0.2319, 0.8505, 0.3551]}, "method": {"name": "r²SCAN supercell at one k-point, searched from several starting structures in PBEsol, corrected for its size, and set against HSE06's band edges", "program": "VASP 6.6.1, with our DFT code for the band edges and the permittivity, and pydefect 0.10.1 for the correction", "known_error": "Twenty-four acceptors' levels were 0.26 eV from measured ones on average, and mostly too deep; formation energies were 0.5 eV off for Schottky and Frenkel pairs, nearly all in halides, and a like calculation of neutral oxygen vacancies was 0.8 eV off."}, "notes": ["The remaining notes are on the crystal's structure and ground state.", "The gap in r²SCAN is typically 20 to 30% too narrow, by our tests."], "caution": "Some of these results are doubtful; see the notes after them.", "values": {"host_band_gap_eV": 4.58, "stable_charges": [1, 0, -1], "transition_levels": [{"charges": "+1/0", "above_valence_band_eV": 0.86, "below_conduction_band_eV": 3.72}, {"charges": "0/-1", "above_valence_band_eV": 2.04, "below_conduction_band_eV": 2.54}], "formation_energy_with_fermi_level_at_valence_band_top_eV": {"+1": 1.47, "0": 2.33, "-1": 4.38}, "formation_energy_with_fermi_level_in_mid_gap_eV": 2.09, "growth_for_these_energies": {"favours_the_defect": "most", "chemical_potentials_from_elements_at_0_K_eV": {"N": -1.03, "O": -3.3}, "in_equilibrium_with": ["the phases into which the crystal would decompose, in its place", "N₂ gas at 1000 K and 1 bar", "solid Ba₂Ga₆O₁₁ from the Materials Project", "solid BaGa₁₂O₁₉ from the Materials Project", "solid GaN from the Materials Project"]}, "unpaired_electrons": {"+1": 0, "0": 1, "-1": 0}, "capture_of_a_carrier": {"charge_before": 0, "captures": "electron", "zero_phonon_line_eV": 2.53, "relaxation_energy_eV": 1.34, "mean_phonon_energy_meV": 49, "huang_rhys_factor": 27.2, "classical_barrier_to_nonradiative_capture_eV": 0.26, "emission_peak_if_radiative_eV": 1.19, "emission_width_at_300_K_eV": 0.7}}, "structure": {"cell": {"a": 13.109, "b": 5.237, "c": 4.985}, "sites": [["Ba", "2a", 0, 0.1772, 0], ["Ga", "4b", 0.1172, 0.6782, 0.4955], ["Ga", "4b", 0.249, 0.1871, 0.4841], ["O", "2a", 0, 0.8244, 0.3799], ["O", "4b", 0.1265, 0.7232, 0.8597], ["O", "4b", 0.1282, 0.3399, 0.4109], ["O", "4b", 0.2319, 0.8505, 0.3551]], "relaxed_in": "r²SCAN", "starting_structure": "a calculated one from the Alexandria database"}, "ground_state": {"method": "r²SCAN", "program": "our DFT code", "energy_above_hull_meV_per_atom": 37, "magnetic_order": "none"}, "notes_on_the_results": {"notes": ["Charges from +1 to −1 were calculated, in a supercell of 96 atoms whose images lie 10.5 Å apart. There, at one mean-value k-point, away from Γ, VASP relaxed twelve defect structures with PBEsol, and then, with r²SCAN, the best at each charge that the defect held. A relaxation stops, often at its first step in the second functional, once it is predicted to gain under 4 meV more in the first or 8 meV in the second, and that gain is counted. One that runs out of steps may have up to 50 meV left. The size correction (after Kumagai and Oba) uses a static permittivity of 10.8 to 15.2 by axis. Of three sites it is on the one that is lowest at a charge of −1, by 0.79 and 0.83 eV in PBEsol. Its other charges were started only there, and on another site its levels may differ. Of the four sites that O has, only three were calculated.", "Aligned by the mean electrostatic potential, HSE06's valence-band top lies 0.78 eV below r²SCAN's, and its conduction-band bottom 0.35 eV above r²SCAN's, whose gap is 3.45 eV with the supercell's settings. Unless it is said below, a deep level stays put while those edges move, so its depth changes by that edge's shift.", "At a charge of −1, it has 3 Ga at 1.87 Å, where O had 3 Ga at 1.88 Å, and lies 0.3 Å off the site. At a charge of 0, with one unpaired electron and 80% of the atoms' spin on one N, it has 3 Ga at 1.92 Å, where O had 3 Ga at 1.88 Å. At a charge of +1, it has 1 O at 1.57 Å and 2 Ga at 1.95 to 1.98 Å, where O had 3 Ga at 1.88 Å (of which 1 Ga is now 2.13 Å away), and lies 0.5 Å off the site, and one O atom has moved 1.5 Å towards the defect's site.", "These energies put the crystal 31 meV per atom above its competing phases of other formulas, so it is taken as level with them, which narrows the chemical potentials' range or fixes them.", "At a charge of 0 the defect can capture an electron from the conduction-band bottom, which frees 2.53 eV. The atoms then move, by 5.1 amu^½ Å in mass-weighted distance, and give 1.34 eV to phonons, so the emission peaks at 1.19 eV. Of that relaxation, 0.42 eV is the correction for the cell's size, mostly for the ions' polarisation beyond it. The motion and its forces are only those within the cell. By the forces that set off that motion, the phonons' mean energy is 49 meV, and so the Huang–Rhys factor is 27. That makes the band 0.61 eV wide at half its height in the cold, and 0.70 eV at 300 K. The two states' parabolas cross 0.26 eV up, which is the classical barrier to capture without light. Any error in HSE06's gap passes into these energies. Stiff modes rule the phonons' mean energy, so the Huang–Rhys factor is a lower bound. In our tests in GaN, this method's emission peaks were 0.15 to 0.9 eV too low.", "N₂ and O₂ are taken as no richer than at 1000 K and 1 bar, and all else is at 0 K. With the Fermi level less than 0.20 eV below the conduction-band bottom its energy is below zero, so it would form until it had pushed the Fermi level back.", "By this method, the last hole at a charge of +1 is bound hardly more deeply, if at all, than one that traps itself in the perfect crystal, which gains 0.92 eV with its self-interaction avoided. So it may belong or pass to the host, and that charge may not be stable. Only the nearest neighbours are listed, so longer bonds may be left out. HSE06 often makes so wide a gap too narrow, by a few tenths of an eV or, in the widest, by over 2 eV, so levels may lie further from one edge or both than is given, and one just inside the true gap may be missed. The edges' error also passes into the formation energies of charged states, and of those with a shallow or localised carrier.", "The remaining notes are on the crystal's structure and ground state.", "The crystal lies 37 meV per atom above another structure of this formula, one built by analogy with a form of BaFe₄O₇, in space group P6_3/m."]}, "run_times": {"this_property": ["Our DFT code, r²SCAN single point (24 atoms, 32 k-points): 17 s on 4 vCPUs (AMD EPYC).", "Our DFT code, HSE06 single point (24 atoms, 18 k-points): 84 s on 16 vCPUs (AMD EPYC).", "Our DFT code, r²SCAN single point with band energies (24 atoms, 64 k-points, bands at 4 k-points): 24 s on 4 vCPUs (AMD EPYC).", "Our DFT code, r²SCAN DFPT Γ-point phonons, permittivity and Born charges with their ground state (24 atoms, 32 k-points, further k-points of its own for the field's response): 2.0 min on 16 vCPUs (AMD EPYC).", "pydefect, finite-size charge corrections, 13 runs: 2 s each on 4 vCPUs (AMD EPYC), summing to 26 s.", "Its runs, timed or not, include those on the perfect crystal, and any on an element, but not those behind its hull of competing phases."]}}